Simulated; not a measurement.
{"formula": "Zr2Co3Ga4", "space_group": "Fmmm", "property": "electric field gradients and quadrupole couplings", "method": {"name": "r²SCAN", "program": "dft", "known_error": "In our tests on 74 crystals, none a known magnet or with a U, 83 quadrupole couplings lay typically 10% from the measured ones, but small ones can be far off, and in four salts with nearly degenerate d orbitals Fe's Mössbauer splittings were mostly 1.6 to 3 times too large."}, "notes": ["The gradients are for atoms at rest. Vzz is the tensor's principal value of largest size. A coupling is the size of eQVzz/h, for the isotope's tabulated quadrupole moment Q (Stone, IAEA, INDC(NDS)-0833, 2021). A site's number counts its element's sites in the structure's order.", "The gradients are those of the magnetic state, whose order, uneven filling of the orbitals or slight distortion can give a site a gradient or an asymmetry that the structure's symmetry forbids. Where it makes a site's atoms differ, the largest is given. An NQR line leaves out the hyperfine field of that order, which would split it.", "The remaining notes are on the crystal's structure and ground state.", "r²SCAN puts the magnetic metals Cr, Fe and Co too low in energy beside many of their compounds, so one that has been made can seem unstable, most of all where that element is among its competing phases.", "r²SCAN can give a metal moments that are too large, or that the real one lacks, and can choose the wrong order."], "caution": "Some of these results are doubtful; see the notes after them.", "values": {"sites": {"Zr": {"Vzz_1e21_V_per_m2": -4.63, "asymmetry": 0.99, "isotope": "91Zr", "quadrupole_coupling_size_MHz": 19.7, "highest_NQR_line_MHz": 5.22}, "Co1": {"Vzz_1e21_V_per_m2": 2.28, "asymmetry": 0.42, "isotope": "59Co", "quadrupole_coupling_size_MHz": 23.1, "highest_NQR_line_MHz": 4.87}, "Co2": {"Vzz_1e21_V_per_m2": 0.43, "asymmetry": 0.51, "isotope": "59Co", "quadrupole_coupling_size_MHz": 4.36, "highest_NQR_line_MHz": 0.909}, "Ga": {"Vzz_1e21_V_per_m2": -6.0, "asymmetry": 0.6, "Vzz_axis": "at 33° to its shortest bond (to Co)", "isotope": "69Ga", "quadrupole_coupling_size_MHz": 24.8, "highest_NQR_line_MHz": 13.1}}}, "structure": {"cell": {"a": 5.072, "b": 8.709, "c": 12.073}, "sites": [["Zr", "8i", 0, 0, 0.3776], ["Co", "4a", 0, 0, 0], ["Co", "8e", 0.25, 0.25, 0], ["Ga", "16m", 0, 0.1665, 0.1628]], "relaxed_in": "r²SCAN", "starting_structure": "a calculated one from the Alexandria database"}, "ground_state": {"method": "r²SCAN", "program": "dft", "energy_above_hull_meV_per_atom": 112, "magnetic_order": "antiferromagnetic"}, "notes_on_the_results": {"notes": ["By Löwdin's projections, Ga's p orbital along the axis of Vzz holds 0.87 electrons, and the two across it 0.76 each on average. These counts move charge from anions to cations, so they compare only between sites with like neighbours, and to about 0.03 electron. In our tests an imbalance of under 0.2 electron followed the gradient poorly.", "At Zr, Co1 and Co2, a coarser mesh of k-points may change the gradient by up to a quarter, or by 0.04 × 10²¹ V/m² where it is small.", "Where the asymmetry is near 1, Vzz's sign and axis say little.", "The remaining notes are on the crystal's structure and ground state.", "In its magnetic order, a distortion shifts atoms by up to 0.01 Å, which is averaged out in the structure that is given."]}, "run_times": {"this_property": ["r²SCAN single point with electric field gradients, 2 runs (18 atoms, spin-polarised): 84 s (320 k-points) and 1.9 min (800 k-points) on 16 vCPUs (AMD EPYC).", "r²SCAN single point (18 atoms, 360 k-points, spin-polarised): 1.9 min on 16 vCPUs (AMD EPYC).", "Together these used 82 vCPU-minutes."]}}